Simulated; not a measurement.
{"formula": "LaNpO2I2", "space_group": "P4mm", "property": "magnetic ground state among collinear orders", "method": {"name": "r²SCAN+rVV10", "program": "dft", "known_error": "On compounds of Ce, Yb and the actinides in our tests, it told rightly whether a magnet has a net moment or is an antiferromagnet in 29 of 41, and gave moments to 30 of 43 that have no magnetic order."}, "notes": ["The moments are spins alone, and a site's is that within a sphere whose radius is about 0.4 of its atom's shortest bond.", "The values with spin–orbit coupling rest on a further run, with no atom moved and the spins started along c. All the others leave it out. A small change in an actinide's spin doesn't show that the coupling matters little.", "A partly filled 5f shell has several states in r²SCAN, and a calculation can end in one that is up to 0.1 eV per atom above the lowest, with another gap and another ranking of the magnetic orders.", "The moments on neptunium are the spins alone, without the orbital moment, which opposes the spin and is usually as large or larger. The real moments on neptunium, and their order, may be quite different, or they may vanish.", "r²SCAN puts the filled 5f levels of neptunium too high and the empty ones too low, so the real gap may be much wider than r²SCAN's, as it was by 1.5 to 2 eV in our tests of three dioxides.", "With spin–orbit coupling a gap in r²SCAN+rVV10 is usually too narrow, so it needn't be nearer the real one than the gap without."], "caution": "Some of these results are doubtful; see the notes after them.", "values": {"magnetic_order": "antiferromagnetic", "kind_of_order_is_decided_in_this_method": true, "net_moment_μB_per_formula_unit": 0.0, "site_moments_μB": {"Np": [3.36, -3.36]}, "with_spin_orbit": {"sizes_of_spin_moments_μB": {"Np": 3.22}}, "without_it_on_the_same_k_points": {"sizes_of_spin_moments_μB": {"Np": 3.36}}, "list_of_orders_from_another_structure_or_filling": [{"order": "the ground state's order (spins opposed in all of the Np–Np pairs at 4.09 Å and none at 9.15 Å)", "energy_meV_per_magnetic_atom": -4.4}, {"order": "spins opposed in all of the Np–Np pairs at 4.09 Å and all at 9.15 Å", "energy_meV_per_magnetic_atom": -2.7}, {"order": "parallel spins", "energy_meV_per_magnetic_atom": 0}, {"order": "spins opposed in none of the Np–Np pairs at 4.09 Å and all at 9.15 Å", "energy_meV_per_magnetic_atom": 0.1}]}, "structure": {"cell": {"a": 4.093, "c": 9.147}, "sites": [["La", "1a", 0, 0, 0], ["Np", "1b", 0.5, 0.5, 0.2624], ["O", "2c", 0.5, 0, 0.1325], ["I", "1a", 0, 0, 0.458], ["I", "1b", 0.5, 0.5, 0.7938]], "relaxed_in": "r²SCAN+rVV10", "starting_structure": "a calculated one from the Open Quantum Materials Database"}, "ground_state": {"method": "r²SCAN+rVV10", "program": "dft", "energy_above_hull_meV_per_atom": 30}, "notes_on_the_results": {"notes": ["By their coarse meshes of k-points, the list's energies can be several meV off.", "The runs in the list of orders had another structure, spin state or filling of the orbitals than the ground state, so their energies don't measure the coupling of its spins.", "Spins are opposed in all of the Np–Np pairs at 4.09 Å and in none at 5.79 Å. The spins form alternating (110) layers, 2.9 Å apart.", "This is the lowest state found from 15 collinear starts. The list's distances and energies, per Np, are from rougher runs with fewer k-points, on one structure close to the final one. With the two compared states relaxed and with the full k-points, this state lies 4.3 meV per Np below parallel spins. The list leaves out further states, from +2.9 up.", "Parallel spins gain 392 meV per Np on leaving the crystal's symmetry, under which the electrons share a degenerate level's orbitals equally. That comes from filling some of those orbitals rather than others, together with the distortion, and mostly from the filling if the atoms hardly move. The comparison of the orders allows for it.", "Spin–orbit coupling, which the search of orders leaves out, splits an f shell's levels by itself, so the real crystal may gain nothing by distorting."]}}